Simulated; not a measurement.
{"formula": "Rb2CoMnSe4", "space_group": "Fddd", "property": "relaxed structure and formation energy", "method": {"name": "r²SCAN+rVV10", "program": "dft"}, "notes": ["A learned potential took the relaxation's first steps, and DFT finished it. No distortion of lower symmetry was looked for, except any that an order of spins or orbitals brings, so the crystal may be unstable against one.", "The hull is built from a list of measured and predicted phases of these elements, in the same method. Most of those were relaxed by a learned potential and then loosely by DFT, which in a few left the potential's cell as it was.", "In our tests the cohesive energies of 22 transition metals missed by 0.4 eV per atom on average, and a compound carries its elements' errors in proportion.", "The states at the Fermi level are averaged over about 0.1 eV.", "Our list of phases has no other structure of this formula, so none was compared.", "Without a U, r²SCAN+rVV10 can turn an insulating sulfide or selenide with moments into a metal, as r²SCAN did GaV₄S₈ in our tests, though most such metals had no gap in HSE06 either.", "r²SCAN+rVV10 can give a metal moments that are too large, or that the real one lacks, and can choose the wrong order."], "caution": "Some of these results are doubtful; see the notes after them.", "structure": {"origin_choice": 2, "cell": {"a": 5.626, "b": 13.625, "c": 23.826}, "sites": [["Rb", "16g", 0.125, 0.125, 0.4455], ["Co", "8a", 0.125, 0.125, 0.125], ["Mn", "8b", 0.125, 0.125, 0.625], ["Se", "32h", 0.1305, 0.2762, 0.9305]], "relaxed_in": "r²SCAN+rVV10", "before_relaxation": {"source": "a calculated one from the Alexandria database", "space_group": "Fddd", "origin_choice": 2, "cell": {"a": 5.554, "b": 14.091, "c": 24.569}, "sites": [["Rb", "16g", 0.125, 0.125, 0.446], ["Co", "8a", 0.125, 0.125, 0.125], ["Mn", "8b", 0.125, 0.125, 0.625], ["Se", "32h", 0.1238, 0.2798, 0.9289]]}}, "values": {"formation_energy_eV_per_atom": -0.903, "energy_above_hull_meV_per_atom": 35, "cohesive_energy_eV_per_atom": 3.52, "band_gap_eV": 0.0, "states_at_fermi_level_per_eV_per_atom": 0.28, "unenhanced_sommerfeld_coefficient_mJ_per_K2_per_mol_of_atoms": 0.66, "density_g_per_cm3": 4.37, "volume_Å3_per_atom": 28.54, "magnetic_order": "ferrimagnetic", "kind_of_order_is_decided_in_this_method": false, "net_moment_μB_per_formula_unit": 0.0, "dimensions_of_bonding": 3, "is_polar": false, "nearest_neighbours_Å": {"Co–Se": 2.33, "Mn–Se": 2.37, "Rb–Se": 3.48}, "neighbours": {"Rb": "8 Se at 3.48 to 3.64 Å", "Co": "4 Se at 2.33 Å and 2 Mn at 2.81 Å [CoSe₄ tetrahedron]", "Mn": "4 Se at 2.37 Å and 2 Co at 2.81 Å [MnSe₄ tetrahedron, angles 105 to 112°]", "Se": "1 Co at 2.33 Å, 1 Mn at 2.37 Å (Co–Se–Mn 73°) and 4 Rb at 3.48 to 3.64 Å"}, "lowest_mixture_of_other_formulas": [{"formula": "Rb2MnSe2", "space_group": "Ibam", "share_of_atoms": 0.625, "formation_energy_eV_per_atom": -1.282, "structure_is_from": "the Materials Project"}, {"formula": "CoSe2", "space_group": "Pnnm", "share_of_atoms": 0.375, "formation_energy_eV_per_atom": -0.363, "structure_is_from": "the Materials Project"}], "energy_above_that_mixture_meV_per_atom": 35}, "notes_on_the_results": {"notes": ["Another order lies about as low in the rougher runs, and the net moment is small, so the kind of order isn't decided.", "Through its 4 Se, Co shares edges with 2 Mn. Through its 4 Se, Mn shares edges with 2 Co. That count leaves out Rb.", "The formation energy is relative to bcc Rb, ferromagnetic fcc Co (lower in r²SCAN+rVV10 than its usual form), antiferromagnetic δ-Mn (lower in r²SCAN+rVV10 than its usual form) and trigonal Se.", "It has no gap, as the valence and conduction bands overlap, by at least 0.28 eV."], "on_the_method": {"known_error": "On compounds with a large volume per atom in our tests, it missed measured formation enthalpies by 0.06 eV per atom and volumes by 1.7% on average. Its competing phases and elements may have used any of our builds. Put on one zero, their energies agreed within 0.13 meV per atom in nine of ten, but about one magnetic run in fifty ended in another state."}}, "run_times": {"relaxation_and_ground_state": ["The learned potential PET-OMat, first guess at the structure, which DFT may not use (16 atoms): 12 s on 4 vCPUs (Intel Xeon).", "r²SCAN+rVV10 single point (16 atoms, 20 k-points, spin-polarised): 29 s on 4 vCPUs (Intel Xeon).", "r²SCAN+rVV10 single point, 28 runs (spin-polarised): from 17 s (16 atoms, 160 k-points, light settings) to 99 s (32 atoms, 80 k-points, light settings) on 16 vCPUs, summing to 20 min.", "r²SCAN+rVV10 relaxation, 5 runs (spin-polarised): from 29 s (16 atoms, 120 k-points, 2 steps) to 2.6 min (16 atoms, 120 k-points, 7 steps) on 16 vCPUs (Intel Xeon), summing to 7.2 min.", "r²SCAN+rVV10 single point with band energies, 4 runs (16 atoms, 240 k-points, spin-polarised): from 43 s (bands at 15 k-points) to 69 s (bands at 130 k-points) on 16 vCPUs (Intel Xeon), summing to 3.4 min.", "Together these used 8.2 vCPU-hours."]}}